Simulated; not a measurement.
{"material": "amorphous Si₀.₉Ba₀.₁O₁.₉ on GaN", "family": "amorphous insulators on GaN and silicon carbide", "design": {"channel": "GaN", "host": "Si", "guest": "Ba", "share": 0.1, "nitrogen": 0}, "what": "one periodic stack of amorphous Si₀.₉Ba₀.₁O₁.₉ and GaN(0001), with two interfaces", "formula": "Ba4Ga120H18N120O87Si37", "method": "Quenched from the melt with the learned potential PET-MAD, and partly relaxed in r²SCAN with the channel's inner planes held. The barriers use this stack's line-up, HSE06 edges for the channel, and dielectric-dependent PBE0 edges for the vibrating glass. The channel is two mirrored halves, whose backs are capped with hydrogen and face each other across a gap.", "check_against_measurements": {"summary": "Barriers for holes were compared with 18 photoemission values from three groups, mostly of simple oxides on GaN. A change of insulator within one group's values was 0.63 eV off, against 1.03 eV for predicting no change, but among the metal oxides alone it was hardly better than predicting no change. Barriers for electrons failed the same check (1.6 eV off, no better than no change), and oxynitrides, the interface's own dipole and the other properties are unchecked.", "properties": {"barrier for holes": {"bar": "missed, with an error in a change of 0.63 eV, where 0.5 was allowed and predicting no change gives 1.03", "least_change_taken_as_resolved": "0.65 eV"}}, "failed": {"barrier for electrons": "an error in a change of 1.63 eV, against a bar of 0.50 and 1.60 for predicting no change"}}, "known_limit": "Against 12 measured cases on GaN and SiC, ten of this method's conduction edges were within about 0.8 eV, as often high as low. MgO's was about 3 eV too low, and that of an oxide of Al and Ti 1.5 eV too high. So a change in the barrier for electrons between insulators was no better than predicting none.", "caveats": ["By our own rule, a cell is partly crystallised if its cations' strongest Bragg peak is over half a perfect crystal's. Glassy ones have 0.15 to 0.4 of it, and some lie between.", "The hybrid's gaps of these glasses can miss those of real films by about 2 eV either way. Silica's is 9.9 eV against a measured 8.9 (Afanas'ev and Stesmans, 2000), and MgO's barriers on GaN are 2.3 eV for holes and 0.1 for electrons, against a measured 1.2 and 2.8 (Supardan and colleagues, 2019)."], "against_photoemission": "This very pair wasn't compared. In the check's SiO₂ on GaN, the barrier for holes is within 0.1 eV of the median of 2 series of measurements (whose values span 1.2 eV). This design may miss by another amount.", "quench_ps": 13.8, "partly_crystallised": false, "strongest_bragg_peak_of_the_cations": 0.181, "barriers_ev": {"electrons": 3.139, "holes": 1.985}, "r2scan_gap_at_one_k_point_ev": 2.41, "largest_force_left_ev_angstrom": 0.042, "structure_from_learned_potential": {"lattice_angstrom": [[9.567, 5.524, 0.0], [-9.567, 5.524, 0.0], [0.0, 0.0, 46.914]], "sites_fractional": [["Ga", 0.0069, 0.4963, 0.5978], ["Ga", 0.1682, 0.8342, 0.597], ["Ga", 0.0046, 0.0032, 0.5968], ["Ga", 0.1693, 0.3315, 0.595], ["Ga", 0.3358, 0.6698, 0.5988], ["Ga", 0.3363, 0.1676, 0.5967], ["Ga", 0.4987, 0.496, 0.6012], ["Ga", 0.6786, 0.8348, 0.6001], ["Ga", 0.5056, 0.0019, 0.5959], ["Ga", 0.6704, 0.3309, 0.6009], ["Ga", 0.8286, 0.6545, 0.5985], ["Ga", 0.8404, 0.1668, 0.5953], ["N", 0.1695, 0.6674, 0.5842], ["N", 0.3377, 0.0017, 0.5837], ["N", 0.1698, 0.1663, 0.5825], ["N", 0.3362, 0.5032, 0.5852], ["N", 0.5085, 0.8341, 0.5856], ["N", 0.5071, 0.3361, 0.5853], ["N", 0.664, 0.6621, 0.5858], ["N", 0.8352, 0.9975, 0.5832], ["N", 0.6711, 0.1666, 0.5841], ["N", 0.8377, 0.4927, 0.5847], ["N", 0.9968, 0.8278, 0.5856], ["N", 0.006, 0.3331, 0.5819], ["Ga", 0.1669, 0.6662, 0.5428], ["Ga", 0.3339, 0.0005, 0.5423], ["Ga", 0.1667, 0.1664, 0.5417], ["Ga", 0.3346, 0.5011, 0.5431], ["Ga", 0.5018, 0.8332, 0.5433], ["Ga", 0.502, 0.3348, 0.5436], ["Ga", 0.6656, 0.6658, 0.5437], ["Ga", 0.8329, 0.999, 0.5423], ["Ga", 0.6673, 0.1676, 0.5426], ["Ga", 0.8336, 0.4982, 0.5432], ["Ga", 0.999, 0.832, 0.5432], ["Ga", 0.0009, 0.3338, 0.5415], ["N", 0.0, 0.5, 0.5291], ["N", 0.1667, 0.8333, 0.5291], ["N", 0.0, 0.0, 0.5291], ["N", 0.1667, 0.3333, 0.5291], ["N", 0.3333, 0.6667, 0.5291], ["N", 0.3333, 0.1667, 0.5291], ["N", 0.5, 0.5, 0.5291], ["N", 0.6667, 0.8333, 0.5291], ["N", 0.5, 0.0, 0.5291], ["N", 0.6667, 0.3333, 0.5291], ["N", 0.8333, 0.6667, 0.5291], ["N", 0.8333, 0.1667, 0.5291], ["Ga", 0.0, 0.5, 0.4873], ["Ga", 0.1667, 0.8333, 0.4873], ["Ga", 0.0, 0.0, 0.4873], ["Ga", 0.1667, 0.3333, 0.4873], ["Ga", 0.3333, 0.6667, 0.4873], ["Ga", 0.3333, 0.1667, 0.4873], ["Ga", 0.5, 0.5, 0.4873], ["Ga", 0.6667, 0.8333, 0.4873], ["Ga", 0.5, 0.0, 0.4873], ["Ga", 0.6667, 0.3333, 0.4873], ["Ga", 0.8333, 0.6667, 0.4873], ["Ga", 0.8333, 0.1667, 0.4873], ["N", 0.1667, 0.6667, 0.4737], ["N", 0.3333, 1.0, 0.4737], ["N", 0.1667, 0.1667, 0.4737], ["N", 0.3333, 0.5, 0.4737], ["N", 0.5, 0.8333, 0.4737], ["N", 0.5, 0.3333, 0.4737], ["N", 0.6667, 0.6667, 0.4737], ["N", 0.8333, 1.0, 0.4737], ["N", 0.6667, 0.1667, 0.4737], ["N", 0.8333, 0.5, 0.4737], ["N", 0.0, 0.8333, 0.4737], ["N", 1.0, 0.3333, 0.4737], ["Ga", 0.1667, 0.6667, 0.432], ["Ga", 0.3333, 1.0, 0.432], ["Ga", 0.1667, 0.1667, 0.432], ["Ga", 0.3333, 0.5, 0.432], ["Ga", 0.5, 0.8333, 0.432], ["Ga", 0.5, 0.3333, 0.432], ["Ga", 0.6667, 0.6667, 0.432], ["Ga", 0.8333, 1.0, 0.432], ["Ga", 0.6667, 0.1667, 0.432], ["Ga", 0.8333, 0.5, 0.432], ["Ga", 0.0, 0.8333, 0.432], ["Ga", 1.0, 0.3333, 0.432], ["N", 0.0, 0.5, 0.4183], ["N", 0.1667, 0.8333, 0.4183], ["N", 0.0, 0.0, 0.4183], ["N", 0.1667, 0.3333, 0.4183], ["N", 0.3333, 0.6667, 0.4183], ["N", 0.3333, 0.1667, 0.4183], ["N", 0.5, 0.5, 0.4183], ["N", 0.6667, 0.8333, 0.4183], ["N", 0.5, 0.0, 0.4183], ["N", 0.6667, 0.3333, 0.4183], ["N", 0.8333, 0.6667, 0.4183], ["N", 0.8333, 0.1667, 0.4183], ["Ga", 0.0, 0.5, 0.3766], ["Ga", 0.1667, 0.8333, 0.3766], ["Ga", 0.0, 0.0, 0.3766], ["Ga", 0.1667, 0.3333, 0.3766], ["Ga", 0.3333, 0.6667, 0.3766], ["Ga", 0.3333, 0.1667, 0.3766], ["Ga", 0.5, 0.5, 0.3766], ["Ga", 0.6667, 0.8333, 0.3766], ["Ga", 0.5, 0.0, 0.3766], ["Ga", 0.6667, 0.3333, 0.3766], ["Ga", 0.8333, 0.6667, 0.3766], ["Ga", 0.8333, 0.1667, 0.3766], ["N", 0.1667, 0.6667, 0.363], ["N", 0.3333, 1.0, 0.363], ["N", 0.1667, 0.1667, 0.363], ["N", 0.3333, 0.5, 0.363], ["N", 0.5, 0.8333, 0.363], ["N", 0.5, 0.3333, 0.363], ["N", 0.6667, 0.6667, 0.363], ["N", 0.8333, 1.0, 0.363], ["N", 0.6667, 0.1667, 0.363], ["N", 0.8333, 0.5, 0.363], ["N", 0.0, 0.8333, 0.363], ["N", 1.0, 0.3333, 0.363], ["H", 0.3333, 1.0, 0.3412], ["H", 0.1667, 0.1667, 0.3412], ["H", 0.3333, 0.5, 0.3412], ["H", 0.5, 0.8333, 0.3412], ["H", 0.6667, 0.6667, 0.3412], ["H", 0.6667, 0.1667, 0.3412], ["H", 0.8333, 0.5, 0.3412], ["H", 0.0, 0.8333, 0.3412], ["H", 1.0, 0.3333, 0.3412], ["Ga", 0.002, 0.5079, 0.9999], ["Ga", 0.1711, 0.8376, 0.0036], ["Ga", 0.9967, 0.0058, 0.9999], ["Ga", 0.1607, 0.3307, 0.0013], ["Ga", 0.3313, 0.6655, 0.0005], ["Ga", 0.3268, 0.1611, 0.0006], ["Ga", 0.4864, 0.496, 0.9994], ["Ga", 0.6716, 0.8387, 0.0056], ["Ga", 0.5034, 0.0035, 0.9993], ["Ga", 0.6634, 0.3424, 0.9974], ["Ga", 0.8373, 0.6694, 0.9979], ["Ga", 0.8317, 0.1779, 0.9965], ["N", 0.1687, 0.6706, 0.0154], ["N", 0.3392, 0.0023, 0.0148], ["N", 0.1641, 0.1651, 0.0149], ["N", 0.325, 0.4992, 0.0153], ["N", 0.5009, 0.8337, 0.0134], ["N", 0.4931, 0.3329, 0.0126], ["N", 0.6639, 0.665, 0.0114], ["N", 0.8313, 0.0113, 0.014], ["N", 0.6649, 0.1757, 0.0125], ["N", 0.8317, 0.5031, 0.0128], ["N", 0.0014, 0.8372, 0.0136], ["N", 0.995, 0.3384, 0.0134], ["Ga", 0.1666, 0.6663, 0.0561], ["Ga", 0.3349, 0.0008, 0.0559], ["Ga", 0.1667, 0.1664, 0.0557], ["Ga", 0.3319, 0.4996, 0.056], ["Ga", 0.4986, 0.8335, 0.0557], ["Ga", 0.4995, 0.3327, 0.0546], ["Ga", 0.6664, 0.6648, 0.0551], ["Ga", 0.8348, 0.0038, 0.0557], ["Ga", 0.6672, 0.1687, 0.0542], ["Ga", 0.8331, 0.4998, 0.0545], ["Ga", 0.9999, 0.8337, 0.0552], ["Ga", 0.9986, 0.3338, 0.0548], ["N", 0.0, 0.5, 0.069], ["N", 0.1667, 0.8333, 0.069], ["N", 0.0, 0.0, 0.069], ["N", 0.1667, 0.3333, 0.069], ["N", 0.3333, 0.6667, 0.069], ["N", 0.3333, 0.1667, 0.069], ["N", 0.5, 0.5, 0.069], ["N", 0.6667, 0.8333, 0.069], ["N", 0.5, 0.0, 0.069], ["N", 0.6667, 0.3333, 0.069], ["N", 0.8333, 0.6667, 0.069], ["N", 0.8333, 0.1667, 0.069], ["Ga", 0.0, 0.5, 0.1107], ["Ga", 0.1667, 0.8333, 0.1107], ["Ga", 0.0, 0.0, 0.1107], ["Ga", 0.1667, 0.3333, 0.1107], ["Ga", 0.3333, 0.6667, 0.1107], ["Ga", 0.3333, 0.1667, 0.1107], ["Ga", 0.5, 0.5, 0.1107], ["Ga", 0.6667, 0.8333, 0.1107], ["Ga", 0.5, 0.0, 0.1107], ["Ga", 0.6667, 0.3333, 0.1107], ["Ga", 0.8333, 0.6667, 0.1107], ["Ga", 0.8333, 0.1667, 0.1107], ["N", 0.1667, 0.6667, 0.1244], ["N", 0.3333, 1.0, 0.1244], ["N", 0.1667, 0.1667, 0.1244], ["N", 0.3333, 0.5, 0.1244], ["N", 0.5, 0.8333, 0.1244], ["N", 0.5, 0.3333, 0.1244], ["N", 0.6667, 0.6667, 0.1244], ["N", 0.8333, 1.0, 0.1244], ["N", 0.6667, 0.1667, 0.1244], ["N", 0.8333, 0.5, 0.1244], ["N", 0.0, 0.8333, 0.1244], ["N", 1.0, 0.3333, 0.1244], ["Ga", 0.1667, 0.6667, 0.1661], ["Ga", 0.3333, 1.0, 0.1661], ["Ga", 0.1667, 0.1667, 0.1661], ["Ga", 0.3333, 0.5, 0.1661], ["Ga", 0.5, 0.8333, 0.1661], ["Ga", 0.5, 0.3333, 0.1661], ["Ga", 0.6667, 0.6667, 0.1661], ["Ga", 0.8333, 1.0, 0.1661], ["Ga", 0.6667, 0.1667, 0.1661], ["Ga", 0.8333, 0.5, 0.1661], ["Ga", 0.0, 0.8333, 0.1661], ["Ga", 1.0, 0.3333, 0.1661], ["N", 0.0, 0.5, 0.1797], ["N", 0.1667, 0.8333, 0.1797], ["N", 0.0, 0.0, 0.1797], ["N", 0.1667, 0.3333, 0.1797], ["N", 0.3333, 0.6667, 0.1797], ["N", 0.3333, 0.1667, 0.1797], ["N", 0.5, 0.5, 0.1797], ["N", 0.6667, 0.8333, 0.1797], ["N", 0.5, 0.0, 0.1797], ["N", 0.6667, 0.3333, 0.1797], ["N", 0.8333, 0.6667, 0.1797], ["N", 0.8333, 0.1667, 0.1797], ["Ga", 0.0, 0.5, 0.2214], ["Ga", 0.1667, 0.8333, 0.2214], ["Ga", 0.0, 0.0, 0.2214], ["Ga", 0.1667, 0.3333, 0.2214], ["Ga", 0.3333, 0.6667, 0.2214], ["Ga", 0.3333, 0.1667, 0.2214], ["Ga", 0.5, 0.5, 0.2214], ["Ga", 0.6667, 0.8333, 0.2214], ["Ga", 0.5, 0.0, 0.2214], ["Ga", 0.6667, 0.3333, 0.2214], ["Ga", 0.8333, 0.6667, 0.2214], ["Ga", 0.8333, 0.1667, 0.2214], ["N", 0.1667, 0.6667, 0.2351], ["N", 0.3333, 1.0, 0.2351], ["N", 0.1667, 0.1667, 0.2351], ["N", 0.3333, 0.5, 0.2351], ["N", 0.5, 0.8333, 0.2351], ["N", 0.5, 0.3333, 0.2351], ["N", 0.6667, 0.6667, 0.2351], ["N", 0.8333, 1.0, 0.2351], ["N", 0.6667, 0.1667, 0.2351], ["N", 0.8333, 0.5, 0.2351], ["N", 0.0, 0.8333, 0.2351], ["N", 1.0, 0.3333, 0.2351], ["H", 0.3333, 1.0, 0.2568], ["H", 0.1667, 0.1667, 0.2568], ["H", 0.3333, 0.5, 0.2568], ["H", 0.5, 0.8333, 0.2568], ["H", 0.6667, 0.6667, 0.2568], ["H", 0.6667, 0.1667, 0.2568], ["H", 0.8333, 0.5, 0.2568], ["H", 0.0, 0.8333, 0.2568], ["H", 1.0, 0.3333, 0.2568], ["O", 0.8378, 0.2038, 0.8542], ["Si", 0.3341, 0.8476, 0.6483], ["O", 0.5131, 0.3982, 0.8411], ["O", 0.8078, 0.4208, 0.8586], ["O", 0.7094, 0.1304, 0.6779], ["O", 0.2568, 0.2891, 0.9261], ["O", 0.1852, 0.7097, 0.9169], ["Si", 0.4193, 0.2294, 0.8412], ["Si", 0.0952, 0.2451, 0.9349], ["O", 0.0374, 0.5593, 0.9623], ["Si", 0.3849, 0.4486, 0.9313], ["O", 0.5489, 0.5167, 0.9215], ["Si", 0.6548, 0.0724, 0.9402], ["O", 0.2675, 1.0, 0.7189], ["Si", 0.6692, 0.5433, 0.7183], ["O", 0.0011, 0.1133, 0.8361], ["Si", 0.8389, 0.9794, 0.9106], ["O", 0.5138, 0.2854, 0.9137], ["Si", 0.1536, 0.2534, 0.8407], ["Si", 0.3763, 0.3604, 0.7127], ["Si", 0.1731, 0.4398, 0.8935], ["O", 0.5703, 0.6634, 0.8304], ["O", 0.0046, 0.0246, 0.635], ["Si", 0.826, 0.5521, 0.8763], ["O", 0.8056, 0.5412, 0.7309], ["Si", 0.8425, 0.0648, 0.847], ["O", 0.336, 0.8517, 0.6827], ["O", 0.8643, 0.1226, 0.7229], ["O", 0.2152, 0.8399, 0.9631], ["O", 0.7351, 0.9543, 0.8248], ["O", 0.4569, 0.1511, 0.8663], ["O", 0.8577, 0.683, 0.9591], ["Ba", 0.6476, 0.3256, 0.771], ["O", 0.5401, 0.387, 0.7145], ["O", 0.3782, 0.5029, 0.7135], ["O", 0.7175, 0.2581, 0.8118], ["Si", 0.4603, 0.8767, 0.7559], ["O", 0.2833, 0.8916, 0.8145], ["Si", 0.3109, 0.3119, 0.6496], ["O", 0.1272, 0.5354, 0.8766], ["O", 0.3167, 0.1863, 0.6344], ["O", 0.4987, 0.9765, 0.725], ["O", 0.4907, 0.831, 0.7889], ["O", 0.8094, 0.9763, 0.8767], ["O", 0.8271, 0.335, 0.7156], ["O", 0.3983, 0.47, 0.9648], ["O", 0.2186, 0.0246, 0.7733], ["O", 0.8252, 0.8269, 0.916], ["Si", 0.1382, 0.6836, 0.8841], ["Si", 0.2334, 0.9748, 0.9422], ["Si", 0.6351, 0.5556, 0.8313], ["O", 0.9911, 0.3005, 0.681], ["O", 0.772, 0.5054, 0.9086], ["O", 0.91, 0.9391, 0.9656], ["Si", 0.1388, 0.6357, 0.7568], ["O", 0.6294, 0.6184, 0.7428], ["Ba", 0.5635, 0.728, 0.885], ["O", 0.0641, 0.048, 0.7302], ["O", 0.9287, 0.7926, 0.6603], ["O", 0.789, 0.1849, 0.9582], ["O", 0.9864, 0.4242, 0.821], ["O", 0.7265, 0.8405, 0.6391], ["O", 0.8816, 0.1912, 0.6329], ["O", 0.4934, 0.9943, 0.6385], ["O", 0.7377, 0.6171, 0.8604], ["Si", 0.5908, 0.8137, 0.8129], ["O", 0.7639, 0.5663, 0.6336], ["O", 0.7054, 0.6191, 0.6873], ["Si", 0.8447, 0.2163, 0.6986], ["O", 0.4585, 0.0206, 0.7716], ["O", 0.5196, 0.9961, 0.9605], ["O", 0.5572, 0.8113, 0.7401], ["O", 0.4842, 0.8286, 0.8399], ["Ba", 0.5013, 0.7094, 0.6838], ["O", 0.3125, 0.2476, 0.7393], ["Si", 0.8329, 0.3262, 0.8352], ["O", 0.8754, 0.966, 0.6857], ["Si", 0.5905, 0.1426, 0.6593], ["O", 0.8197, 0.8714, 0.7393], ["O", 0.6072, 0.116, 0.9102], ["O", 0.9904, 0.6747, 0.8773], ["Si", 0.6329, 0.4287, 0.9281], ["O", 0.1426, 0.5053, 0.7735], ["O", 0.2987, 0.2795, 0.6833], ["Si", 0.6666, 0.7725, 0.7533], ["O", 0.333, 0.5303, 0.9079], ["O", 0.0725, 0.3669, 0.9204], ["O", 0.2432, 0.6326, 0.8217], ["O", 0.0753, 0.9015, 0.9303], ["O", 0.2577, 0.1912, 0.843], ["O", 0.3551, 0.7197, 0.6377], ["Si", 0.0152, 0.3219, 0.6469], ["O", 0.6465, 0.2723, 0.6386], ["Si", 0.2165, 0.0798, 0.7403], ["Si", 0.3245, 0.7909, 0.8333], ["O", 0.4254, 0.1689, 0.8098], ["O", 0.297, 0.7585, 0.7498], ["O", 0.0413, 0.4699, 0.6351], ["O", 0.0727, 0.2382, 0.9682], ["O", 0.0498, 0.6869, 0.7741], ["O", 0.1661, 0.3279, 0.8709], ["O", 0.9899, 0.1054, 0.9177], ["O", 0.439, 0.4644, 0.6395], ["Si", 0.8258, 0.628, 0.6644], ["O", 0.1652, 0.3198, 0.6378], ["O", 0.3153, 0.6699, 0.9615], ["O", 0.7194, 0.5547, 0.8043], ["O", 0.9033, 0.5541, 0.6803], ["O", 0.0637, 0.5741, 0.7255], ["O", 0.6521, 0.3985, 0.9606], ["Si", 0.4778, 0.1382, 0.9007], ["O", 0.2054, 0.852, 0.635], ["O", 0.2766, 0.1011, 0.9637], ["O", 0.1884, 0.3676, 0.8155], ["O", 0.2621, 0.7984, 0.8646], ["O", 0.6892, 0.7886, 0.7869], ["O", 0.475, 0.1237, 0.6828], ["Ba", 0.9466, 0.7999, 0.7975], ["Si", 0.9098, 0.0045, 0.719], ["Si", 0.3934, 0.9897, 0.704], ["O", 0.7012, 0.9625, 0.9267], ["Si", 0.139, 0.4821, 0.8076], ["O", 0.3344, 0.0142, 0.9148], ["Si", 0.8828, 0.9097, 0.654], ["Si", 0.1836, 0.6808, 0.9506], ["Si", 0.9103, 0.505, 0.7125], ["Si", 0.9188, 0.8308, 0.9438], ["Si", 0.3452, 0.0213, 0.7924]]}, "structure_after_r2scan": {"lattice_angstrom": [[9.567, 5.524, 0.0], [-9.567, 5.524, 0.0], [0.0, 0.0, 46.914]], "sites_fractional": [["Ga", 0.0077, 0.4962, 0.5979], ["Ga", 0.1683, 0.8335, 0.597], ["Ga", 0.0044, 0.0024, 0.5972], ["Ga", 0.1697, 0.3311, 0.5952], ["Ga", 0.3364, 0.6691, 0.5987], ["Ga", 0.3363, 0.1671, 0.5969], ["Ga", 0.4991, 0.4955, 0.6012], ["Ga", 0.6788, 0.8342, 0.6], ["Ga", 0.5058, 0.0013, 0.596], ["Ga", 0.6701, 0.3301, 0.601], ["Ga", 0.828, 0.6533, 0.5985], ["Ga", 0.8407, 0.1666, 0.5954], ["N", 0.1702, 0.6669, 0.5842], ["N", 0.3382, 0.0015, 0.5838], ["N", 0.1696, 0.1657, 0.5827], ["N", 0.3364, 0.5024, 0.5852], ["N", 0.5088, 0.8339, 0.5856], ["N", 0.5073, 0.3356, 0.5854], ["N", 0.6642, 0.6616, 0.5857], ["N", 0.8359, 0.9975, 0.5833], ["N", 0.6712, 0.1661, 0.5843], ["N", 0.8378, 0.4918, 0.5849], ["N", 0.9967, 0.8271, 0.5857], ["N", 0.0068, 0.3329, 0.5819], ["Ga", 0.1669, 0.6662, 0.5428], ["Ga", 0.334, 0.0007, 0.5424], ["Ga", 0.1667, 0.1664, 0.5419], ["Ga", 0.3345, 0.501, 0.5432], ["Ga", 0.5019, 0.8332, 0.5433], ["Ga", 0.502, 0.3348, 0.5436], ["Ga", 0.6656, 0.6658, 0.5437], ["Ga", 0.833, 0.9991, 0.5424], ["Ga", 0.6673, 0.1675, 0.5427], ["Ga", 0.8337, 0.4981, 0.5433], ["Ga", 0.9989, 0.832, 0.5433], ["Ga", 0.001, 0.3338, 0.5415], ["N", 0.0, 0.5, 0.5291], ["N", 0.1667, 0.8333, 0.5291], ["N", 0.0, 0.0, 0.5291], ["N", 0.1667, 0.3333, 0.5291], ["N", 0.3333, 0.6667, 0.5291], ["N", 0.3333, 0.1667, 0.5291], ["N", 0.5, 0.5, 0.5291], ["N", 0.6667, 0.8333, 0.5291], ["N", 0.5, 0.0, 0.5291], ["N", 0.6667, 0.3333, 0.5291], ["N", 0.8333, 0.6667, 0.5291], ["N", 0.8333, 0.1667, 0.5291], ["Ga", 0.0, 0.5, 0.4873], ["Ga", 0.1667, 0.8333, 0.4873], ["Ga", 0.0, 0.0, 0.4873], ["Ga", 0.1667, 0.3333, 0.4873], ["Ga", 0.3333, 0.6667, 0.4873], ["Ga", 0.3333, 0.1667, 0.4873], ["Ga", 0.5, 0.5, 0.4873], ["Ga", 0.6667, 0.8333, 0.4873], ["Ga", 0.5, 0.0, 0.4873], ["Ga", 0.6667, 0.3333, 0.4873], ["Ga", 0.8333, 0.6667, 0.4873], ["Ga", 0.8333, 0.1667, 0.4873], ["N", 0.1667, 0.6667, 0.4737], ["N", 0.3333, 1.0, 0.4737], ["N", 0.1667, 0.1667, 0.4737], ["N", 0.3333, 0.5, 0.4737], ["N", 0.5, 0.8333, 0.4737], ["N", 0.5, 0.3333, 0.4737], ["N", 0.6667, 0.6667, 0.4737], ["N", 0.8333, 1.0, 0.4737], ["N", 0.6667, 0.1667, 0.4737], ["N", 0.8333, 0.5, 0.4737], ["N", 0.0, 0.8333, 0.4737], ["N", 1.0, 0.3333, 0.4737], ["Ga", 0.1667, 0.6667, 0.432], ["Ga", 0.3333, 1.0, 0.432], ["Ga", 0.1667, 0.1667, 0.432], ["Ga", 0.3333, 0.5, 0.432], ["Ga", 0.5, 0.8333, 0.432], ["Ga", 0.5, 0.3333, 0.432], ["Ga", 0.6667, 0.6667, 0.432], ["Ga", 0.8333, 1.0, 0.432], ["Ga", 0.6667, 0.1667, 0.432], ["Ga", 0.8333, 0.5, 0.432], ["Ga", 0.0, 0.8333, 0.432], ["Ga", 1.0, 0.3333, 0.432], ["N", 0.0, 0.5, 0.4183], ["N", 0.1667, 0.8333, 0.4183], ["N", 0.0, 0.0, 0.4183], ["N", 0.1667, 0.3333, 0.4183], ["N", 0.3333, 0.6667, 0.4183], ["N", 0.3333, 0.1667, 0.4183], ["N", 0.5, 0.5, 0.4183], ["N", 0.6667, 0.8333, 0.4183], ["N", 0.5, 0.0, 0.4183], ["N", 0.6667, 0.3333, 0.4183], ["N", 0.8333, 0.6667, 0.4183], ["N", 0.8333, 0.1667, 0.4183], ["Ga", 0.0, 0.5, 0.3766], ["Ga", 0.1667, 0.8333, 0.3766], ["Ga", 0.0, 0.0, 0.3766], ["Ga", 0.1667, 0.3333, 0.3766], ["Ga", 0.3333, 0.6667, 0.3766], ["Ga", 0.3333, 0.1667, 0.3766], ["Ga", 0.5, 0.5, 0.3766], ["Ga", 0.6667, 0.8333, 0.3766], ["Ga", 0.5, 0.0, 0.3766], ["Ga", 0.6667, 0.3333, 0.3766], ["Ga", 0.8333, 0.6667, 0.3766], ["Ga", 0.8333, 0.1667, 0.3766], ["N", 0.1667, 0.6667, 0.363], ["N", 0.3333, 1.0, 0.363], ["N", 0.1667, 0.1667, 0.363], ["N", 0.3333, 0.5, 0.363], ["N", 0.5, 0.8333, 0.363], ["N", 0.5, 0.3333, 0.363], ["N", 0.6667, 0.6667, 0.363], ["N", 0.8333, 1.0, 0.363], ["N", 0.6667, 0.1667, 0.363], ["N", 0.8333, 0.5, 0.363], ["N", 0.0, 0.8333, 0.363], ["N", 1.0, 0.3333, 0.363], ["H", 0.3333, 1.0, 0.3412], ["H", 0.1667, 0.1667, 0.3412], ["H", 0.3333, 0.5, 0.3412], ["H", 0.5, 0.8333, 0.3412], ["H", 0.6667, 0.6667, 0.3412], ["H", 0.6667, 0.1667, 0.3412], ["H", 0.8333, 0.5, 0.3412], ["H", 0.0, 0.8333, 0.3412], ["H", 1.0, 0.3333, 0.3412], ["Ga", 0.0008, 0.5067, 0.0001], ["Ga", 0.1701, 0.8371, 0.0036], ["Ga", 0.995, 0.005, 0.9997], ["Ga", 0.1601, 0.3296, 0.0007], ["Ga", 0.3306, 0.6656, 0.0006], ["Ga", 0.3254, 0.1599, 0.0003], ["Ga", 0.4837, 0.4936, 0.9995], ["Ga", 0.6717, 0.8383, 0.005], ["Ga", 0.5027, 0.0031, 0.9993], ["Ga", 0.6619, 0.3413, 0.9978], ["Ga", 0.8357, 0.6682, 0.9982], ["Ga", 0.831, 0.1767, 0.9962], ["N", 0.1678, 0.6703, 0.0154], ["N", 0.3383, 0.0015, 0.0147], ["N", 0.1635, 0.1646, 0.0147], ["N", 0.3238, 0.4991, 0.0153], ["N", 0.5008, 0.8336, 0.0132], ["N", 0.4917, 0.3316, 0.0128], ["N", 0.6619, 0.6635, 0.0113], ["N", 0.8308, 0.011, 0.0141], ["N", 0.6645, 0.175, 0.0125], ["N", 0.8308, 0.5022, 0.0129], ["N", 0.0005, 0.8366, 0.0136], ["N", 0.9947, 0.3375, 0.0132], ["Ga", 0.1665, 0.6663, 0.0561], ["Ga", 0.3348, 0.0009, 0.0558], ["Ga", 0.1666, 0.1664, 0.0556], ["Ga", 0.3315, 0.4996, 0.0559], ["Ga", 0.4987, 0.8335, 0.0555], ["Ga", 0.4991, 0.3324, 0.0547], ["Ga", 0.6661, 0.6646, 0.055], ["Ga", 0.8346, 0.0038, 0.0557], ["Ga", 0.6672, 0.1686, 0.0541], ["Ga", 0.833, 0.4997, 0.0546], ["Ga", 0.9999, 0.8337, 0.0551], ["Ga", 0.9986, 0.3336, 0.0547], ["N", 0.0, 0.5, 0.069], ["N", 0.1667, 0.8333, 0.069], ["N", 0.0, 0.0, 0.069], ["N", 0.1667, 0.3333, 0.069], ["N", 0.3333, 0.6667, 0.069], ["N", 0.3333, 0.1667, 0.069], ["N", 0.5, 0.5, 0.069], ["N", 0.6667, 0.8333, 0.069], ["N", 0.5, 0.0, 0.069], ["N", 0.6667, 0.3333, 0.069], ["N", 0.8333, 0.6667, 0.069], ["N", 0.8333, 0.1667, 0.069], ["Ga", 0.0, 0.5, 0.1107], ["Ga", 0.1667, 0.8333, 0.1107], ["Ga", 0.0, 0.0, 0.1107], ["Ga", 0.1667, 0.3333, 0.1107], ["Ga", 0.3333, 0.6667, 0.1107], ["Ga", 0.3333, 0.1667, 0.1107], ["Ga", 0.5, 0.5, 0.1107], ["Ga", 0.6667, 0.8333, 0.1107], ["Ga", 0.5, 0.0, 0.1107], ["Ga", 0.6667, 0.3333, 0.1107], ["Ga", 0.8333, 0.6667, 0.1107], ["Ga", 0.8333, 0.1667, 0.1107], ["N", 0.1667, 0.6667, 0.1244], ["N", 0.3333, 1.0, 0.1244], ["N", 0.1667, 0.1667, 0.1244], ["N", 0.3333, 0.5, 0.1244], ["N", 0.5, 0.8333, 0.1244], ["N", 0.5, 0.3333, 0.1244], ["N", 0.6667, 0.6667, 0.1244], ["N", 0.8333, 1.0, 0.1244], ["N", 0.6667, 0.1667, 0.1244], ["N", 0.8333, 0.5, 0.1244], ["N", 0.0, 0.8333, 0.1244], ["N", 1.0, 0.3333, 0.1244], ["Ga", 0.1667, 0.6667, 0.1661], ["Ga", 0.3333, 1.0, 0.1661], ["Ga", 0.1667, 0.1667, 0.1661], ["Ga", 0.3333, 0.5, 0.1661], ["Ga", 0.5, 0.8333, 0.1661], ["Ga", 0.5, 0.3333, 0.1661], ["Ga", 0.6667, 0.6667, 0.1661], ["Ga", 0.8333, 1.0, 0.1661], ["Ga", 0.6667, 0.1667, 0.1661], ["Ga", 0.8333, 0.5, 0.1661], ["Ga", 0.0, 0.8333, 0.1661], ["Ga", 1.0, 0.3333, 0.1661], ["N", 0.0, 0.5, 0.1797], ["N", 0.1667, 0.8333, 0.1797], ["N", 0.0, 0.0, 0.1797], ["N", 0.1667, 0.3333, 0.1797], ["N", 0.3333, 0.6667, 0.1797], ["N", 0.3333, 0.1667, 0.1797], ["N", 0.5, 0.5, 0.1797], ["N", 0.6667, 0.8333, 0.1797], ["N", 0.5, 0.0, 0.1797], ["N", 0.6667, 0.3333, 0.1797], ["N", 0.8333, 0.6667, 0.1797], ["N", 0.8333, 0.1667, 0.1797], ["Ga", 0.0, 0.5, 0.2214], ["Ga", 0.1667, 0.8333, 0.2214], ["Ga", 0.0, 0.0, 0.2214], ["Ga", 0.1667, 0.3333, 0.2214], ["Ga", 0.3333, 0.6667, 0.2214], ["Ga", 0.3333, 0.1667, 0.2214], ["Ga", 0.5, 0.5, 0.2214], ["Ga", 0.6667, 0.8333, 0.2214], ["Ga", 0.5, 0.0, 0.2214], ["Ga", 0.6667, 0.3333, 0.2214], ["Ga", 0.8333, 0.6667, 0.2214], ["Ga", 0.8333, 0.1667, 0.2214], ["N", 0.1667, 0.6667, 0.2351], ["N", 0.3333, 1.0, 0.2351], ["N", 0.1667, 0.1667, 0.2351], ["N", 0.3333, 0.5, 0.2351], ["N", 0.5, 0.8333, 0.2351], ["N", 0.5, 0.3333, 0.2351], ["N", 0.6667, 0.6667, 0.2351], ["N", 0.8333, 1.0, 0.2351], ["N", 0.6667, 0.1667, 0.2351], ["N", 0.8333, 0.5, 0.2351], ["N", 0.0, 0.8333, 0.2351], ["N", 1.0, 0.3333, 0.2351], ["H", 0.3333, 1.0, 0.2568], ["H", 0.1667, 0.1667, 0.2568], ["H", 0.3333, 0.5, 0.2568], ["H", 0.5, 0.8333, 0.2568], ["H", 0.6667, 0.6667, 0.2568], ["H", 0.6667, 0.1667, 0.2568], ["H", 0.8333, 0.5, 0.2568], ["H", 0.0, 0.8333, 0.2568], ["H", 1.0, 0.3333, 0.2568], ["O", 0.836, 0.1995, 0.8548], ["Si", 0.3342, 0.8459, 0.6482], ["O", 0.505, 0.3922, 0.841], ["O", 0.7982, 0.411, 0.8595], ["O", 0.7099, 0.1282, 0.6778], ["O", 0.2457, 0.2788, 0.926], ["O", 0.1792, 0.7042, 0.9169], ["Si", 0.4122, 0.2232, 0.8409], ["Si", 0.0847, 0.2359, 0.9348], ["O", 0.0347, 0.5534, 0.9623], ["Si", 0.3743, 0.4376, 0.9317], ["O", 0.5396, 0.5095, 0.9224], ["Si", 0.6485, 0.0674, 0.94], ["O", 0.2661, 0.9956, 0.7189], ["Si", 0.6676, 0.5405, 0.7187], ["O", 0.993, 0.1038, 0.8365], ["Si", 0.8288, 0.97, 0.9107], ["O", 0.505, 0.2788, 0.9142], ["Si", 0.1448, 0.2452, 0.8406], ["Si", 0.3768, 0.3571, 0.7132], ["Si", 0.1643, 0.4304, 0.8935], ["O", 0.5655, 0.6573, 0.8304], ["O", 0.0038, 0.0213, 0.6354], ["Si", 0.8174, 0.5437, 0.8768], ["O", 0.8046, 0.5388, 0.731], ["Si", 0.835, 0.0577, 0.8473], ["O", 0.3348, 0.8493, 0.6826], ["O", 0.8652, 0.1217, 0.7229], ["O", 0.2095, 0.8347, 0.9629], ["O", 0.7256, 0.9505, 0.8251], ["O", 0.4493, 0.1463, 0.8664], ["O", 0.8546, 0.6773, 0.9593], ["Ba", 0.6466, 0.3204, 0.7713], ["O", 0.54, 0.3829, 0.7152], ["O", 0.3808, 0.5005, 0.7144], ["O", 0.7066, 0.2473, 0.8131], ["Si", 0.4557, 0.87, 0.756], ["O", 0.2781, 0.8857, 0.8144], ["Si", 0.3119, 0.3116, 0.6498], ["O", 0.1209, 0.528, 0.8767], ["O", 0.3173, 0.1859, 0.6345], ["O", 0.4958, 0.9705, 0.7251], ["O", 0.484, 0.8239, 0.7892], ["O", 0.8001, 0.9667, 0.8768], ["O", 0.8246, 0.3316, 0.7157], ["O", 0.385, 0.4529, 0.9655], ["O", 0.2144, 0.0187, 0.7731], ["O", 0.8159, 0.8181, 0.9165], ["Si", 0.1307, 0.6756, 0.8841], ["Si", 0.2269, 0.9693, 0.9421], ["Si", 0.629, 0.5487, 0.8313], ["O", 0.9913, 0.3005, 0.681], ["O", 0.7631, 0.4992, 0.909], ["O", 0.9011, 0.9303, 0.9662], ["Si", 0.134, 0.6296, 0.7565], ["O", 0.6308, 0.6166, 0.7434], ["Ba", 0.5543, 0.717, 0.8849], ["O", 0.0628, 0.0443, 0.7296], ["O", 0.927, 0.7893, 0.661], ["O", 0.7838, 0.1782, 0.958], ["O", 0.9758, 0.4206, 0.8211], ["O", 0.7259, 0.8381, 0.6391], ["O", 0.883, 0.1913, 0.6329], ["O", 0.4932, 0.9931, 0.6388], ["O", 0.7298, 0.6087, 0.8607], ["Si", 0.5845, 0.8074, 0.813], ["O", 0.761, 0.5661, 0.6336], ["O", 0.7017, 0.6151, 0.6875], ["Si", 0.8448, 0.2149, 0.6986], ["O", 0.4539, 0.014, 0.7716], ["O", 0.5139, 0.994, 0.9605], ["O", 0.5544, 0.8064, 0.7406], ["O", 0.4752, 0.818, 0.8402], ["Ba", 0.498, 0.7057, 0.684], ["O", 0.3112, 0.2427, 0.7395], ["Si", 0.8246, 0.3183, 0.8358], ["O", 0.8701, 0.9599, 0.6861], ["Si", 0.5903, 0.141, 0.6595], ["O", 0.8183, 0.8713, 0.74], ["O", 0.601, 0.1115, 0.91], ["O", 0.9819, 0.6654, 0.8778], ["Si", 0.6246, 0.422, 0.9286], ["O", 0.1318, 0.4966, 0.7734], ["O", 0.2999, 0.2792, 0.6835], ["Si", 0.6651, 0.7699, 0.7538], ["O", 0.3229, 0.5202, 0.9085], ["O", 0.0611, 0.3563, 0.92], ["O", 0.2336, 0.625, 0.8214], ["O", 0.0686, 0.897, 0.9303], ["O", 0.2505, 0.1848, 0.8422], ["O", 0.3556, 0.7183, 0.6376], ["Si", 0.016, 0.322, 0.647], ["O", 0.6454, 0.2704, 0.6387], ["Si", 0.214, 0.0749, 0.7402], ["Si", 0.3167, 0.7829, 0.8331], ["O", 0.4203, 0.1626, 0.8096], ["O", 0.2931, 0.7508, 0.7498], ["O", 0.0422, 0.47, 0.6352], ["O", 0.0644, 0.2301, 0.9683], ["O", 0.0455, 0.6818, 0.7736], ["O", 0.1603, 0.32, 0.871], ["O", 0.9795, 0.0954, 0.918], ["O", 0.4395, 0.464, 0.6396], ["Si", 0.8219, 0.6247, 0.6646], ["O", 0.1659, 0.3194, 0.6381], ["O", 0.3121, 0.6664, 0.9615], ["O", 0.7144, 0.5472, 0.8046], ["O", 0.8973, 0.5479, 0.68], ["O", 0.0615, 0.5706, 0.7248], ["O", 0.6456, 0.3921, 0.9609], ["Si", 0.4708, 0.1327, 0.9007], ["O", 0.2056, 0.8504, 0.635], ["O", 0.2695, 0.0947, 0.9638], ["O", 0.1749, 0.3586, 0.8156], ["O", 0.252, 0.7905, 0.8642], ["O", 0.6863, 0.7856, 0.7874], ["O", 0.4755, 0.1218, 0.6832], ["Ba", 0.9414, 0.792, 0.7979], ["Si", 0.9079, 0.0015, 0.7191], ["Si", 0.3924, 0.9863, 0.704], ["O", 0.6914, 0.9544, 0.9267], ["Si", 0.1278, 0.4745, 0.8075], ["O", 0.3279, 0.0081, 0.9147], ["Si", 0.881, 0.9062, 0.6543], ["Si", 0.1797, 0.6762, 0.9505], ["Si", 0.9073, 0.5015, 0.7123], ["Si", 0.9122, 0.8245, 0.9439], ["Si", 0.3403, 0.0149, 0.7923]]}, "definitions": "The barrier for holes is the channel's valence edge less the insulator's, and that for electrons is the insulator's conduction edge less the channel's. By our own rule, the glass's valence edge passes over one filled level for every 20 anions, which in oxides usually puts it 0.2 to 0.7 eV under the highest, and with nitrogen can put it further. Its conduction edge passes over up to as many empty levels that are spread over fewer than ten atoms.", "run_times": ["r²SCAN and HSE06 on the channel's crystal (4 atoms): 11 s on 16 vCPUs (Intel Xeon).", "melt, quench and vibrations of the glass with PET-MAD, 6 runs (113 atoms): 2,093 to 2,197 s each on 4 vCPUs (AMD EPYC).", "r²SCAN relaxation of the glass in the DFT code, 6 runs (113 atoms): 228 to 357 s each on 16 vCPUs (AMD EPYC, Intel Xeon).", "levels of the glass in the DFT code, once with HSE06 and twice with dielectric-dependent PBE0, 6 runs (113 atoms): 229 to 503 s each on 16 vCPUs (AMD EPYC, Intel Xeon).", "melt and quench of the insulator on the channel with PET-MAD, 10 runs (296 atoms): 803 to 2,143 s each on 16 vCPUs (AMD EPYC, Intel Xeon).", "r²SCAN relaxation of the stack in the DFT code, 10 runs (386 atoms): 440 to 1,525 s each on 16 vCPUs (AMD EPYC, Intel Xeon)."]}